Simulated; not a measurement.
{"formula": "PbPtTiO6", "space_group": "P-31c", "property": "band gap", "method": {"name": "HSE06, without phonons or spin–orbit coupling, but for the values that name the coupling", "program": "dft", "known_error": "We have no test on such crystals, and in our tests on nine compounds of Pd, Pt or Ir without moments, none an oxide, fluoride or chloride, HSE06 missed the measured gap by 0.3 eV on average, either way."}, "notes": ["HSE06's band edges were sought on its k-mesh, at points where the ground state's bands lie at or near their edges, and where its own levels pointed to a narrower gap. So a place that symmetry doesn't fix is usually taken from those bands, and is only rough.", "The change that spin–orbit coupling makes to the gap is from HSE06 made self-consistent with it.", "Coordinates of k are in the reciprocal axes of the conventional cell."], "structure": {"cell": {"a": 5.106, "c": 9.405}, "sites": [["Pb", "2b", 0, 0, 0], ["Pt", "2c", "1/3", "2/3", 0.25], ["Ti", "2d", "2/3", "1/3", 0.25], ["O", "12i", 0.0072, 0.3581, 0.6339]], "relaxed_in": "r²SCAN", "starting_structure": "a calculated one from the Alexandria database"}, "values": {"band_gap_eV": 1.69, "gap_type": "indirect", "valence_top_at": "near k = (0.5, −0.24, 0.45)", "conduction_bottom_at": "near k = (0.67, −0.33, 0.27)", "least_direct_gap_eV": 1.77, "least_direct_gap_at": "near k = (0.67, −0.33, 0.27)", "band_gap_with_spin_orbit_eV": 1.68, "gap_type_with_spin_orbit": "direct, or nearly so", "least_direct_gap_with_spin_orbit_eV": 1.68}, "ground_state": {"method": "r²SCAN", "program": "dft", "energy_above_hull_meV_per_atom": 66, "band_gap_eV": 0.65, "band_gap_with_spin_orbit_eV": 0.66, "magnetic_order": "none"}, "notes_on_the_results": {"notes": ["At their nearest, the two edges' k-points lie 0.24 Å⁻¹ apart.", "The coupling changes the ground state's gap by at most a third, and on average narrows its direct gaps by under a third of the least one, so the bands are taken not to be inverted by it."]}, "run_times": {"this_property": ["HSE06 single point with band energies (18 atoms, 75 k-points, bands at 5 k-points): 75 s on 16 vCPUs (Intel Xeon).", "HSE06+SOC single point with band energies (18 atoms, 75 k-points, bands at 3 k-points): 4.3 min on 32 vCPUs (Intel Xeon).", "Together these used 2.7 vCPU-hours."]}}